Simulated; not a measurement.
{"formula": "Cs2C2", "space_group": "P-62m", "property": "relaxed structure and formation energy", "method": {"name": "r²SCAN", "program": "dft", "known_error": "On alloys and other crystals with few anions or none in our tests, it missed measured formation enthalpies by 0.05 eV per atom and volumes by 1.5% on average. Its competing phases and elements may have used any of our builds. Put on one zero, their energies agreed within 0.13 meV per atom in nine of ten, but about one magnetic run in fifty ended in another state."}, "notes": ["A learned potential took the relaxation's first steps, and DFT finished it. No distortion of lower symmetry was looked for, except any that an order of spins or orbitals brings, so the crystal may be unstable against one.", "The hull is built from a list of measured and predicted phases of these elements, in the same method. Most of those were relaxed by a learned potential and then loosely by DFT, which in a few left the potential's cell as it was.", "A label such as Cs1 counts that element's sites, in the structure's order.", "The formation energy is relative to bcc Cs and graphite.", "The gap in r²SCAN is typically 20 to 30% too narrow, by our tests."], "structure": {"cell": {"a": 8.611, "c": 5.965}, "sites": [["Cs", "3f", 0.2667, 0, 0], ["Cs", "3g", 0.5987, 0, 0.5], ["C", "2e", 0, 0, 0.3944], ["C", "4h", "1/3", "2/3", 0.1057]], "relaxed_in": "r²SCAN", "before_relaxation": {"source": "a calculated one from the Open Quantum Materials Database", "space_group": "P-62m", "cell": {"a": 8.643, "c": 5.994}, "sites": [["Cs", "3f", 0.2693, 0, 0], ["Cs", "3g", 0.6043, 0, 0.5], ["C", "2e", 0, 0, 0.3941], ["C", "4h", "1/3", "2/3", 0.106]]}}, "values": {"formation_energy_eV_per_atom": 0.192, "energy_above_hull_meV_per_atom": 237, "cohesive_energy_eV_per_atom": 3.96, "band_gap_eV": 3.29, "gap_is_direct": false, "least_direct_gap_eV": 3.35, "density_g_per_cm3": 3.77, "volume_Å3_per_atom": 31.92, "magnetic_order": "none", "dimensions_of_bonding": 3, "is_polar": false, "nearest_neighbours_Å": {"C–C": 1.26, "Cs–C": 3.26}, "neighbours": {"Cs1": "6 C (4 at 3.26 and 2 at 3.29 Å)", "Cs2": "6 C (2 at 3.51 and 4 at 3.53 Å)", "C1": "1 C at 1.26 Å and 6 Cs (3 at 3.29 and 3 at 3.51 Å)", "C2": "1 C at 1.26 Å and 6 Cs (3 at 3.26 and 3 at 3.53 Å)"}, "shortest_distances_of_other_pairs_Å": {"Cs–Cs": 3.98}, "lowest_mixture_of_other_formulas": [{"formula": "CsC8", "space_group": "Fddd", "share_of_atoms": 0.562, "formation_energy_eV_per_atom": -0.08, "structure_is_by_analogy": true}, {"formula": "Cs", "share_of_atoms": 0.438}], "energy_above_that_mixture_meV_per_atom": 237}, "notes_on_the_results": {"notes": ["Another structure of this formula, one from the Materials Project in space group Pnma, lies 9 meV per atom below the crystal. That structure has a formation energy of 0.183 eV per atom and 31.5 Å³ per atom, and is listed with 16 atoms in its primitive cell. On its own mesh of k-points, that structure's gap is 3.5 eV in r²SCAN. The Materials Project or the COD lists a sample in that space group.", "No moments survive from a start with parallel spins.", "The band gap is indirect, from A to Γ. The least direct gap lies at Γ."]}, "run_times": {"relaxation_and_ground_state": ["r²SCAN single point, 2 runs (12 atoms): 8 s (175 k-points) and 16 s (36 k-points, spin-polarised) on 4 vCPUs (AMD EPYC).", "r²SCAN relaxation (12 atoms, 36 k-points, 5 steps): 19 s on 4 vCPUs (AMD EPYC).", "r²SCAN single point with band energies, 3 runs (12 atoms, 36 k-points): from 8 s (bands at 12 k-points) to 16 s (bands at 45 k-points) on 4 vCPUs (AMD EPYC), summing to 35 s.", "Together these used 5.2 vCPU-minutes."]}}